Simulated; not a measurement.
{"formula": "CuP2", "space_group": "P2_1/c", "property": "relaxed structure and ground state", "method": {"name": "rVV10", "program": "VASP 6.6.1", "in_general": "The crystal is relaxed with density functional theory in VASP, a plane-wave PAW code, using rVV10, a nonlocal van der Waals functional, with spin. DFT starts from a learned potential's guess (PET-MAD or PET-OMat) where that lies near the starting structure, and from the starting structure too where the guess goes far. A few collinear magnetic orders are tried wherever a moment survives, and the relaxation keeps the starting symmetry unless such an order lowers it. All this is at 0 K, for perfectly ordered crystals, without zero-point energy, spin–orbit coupling or a Hubbard U. VASP gives the energies, forces and stresses, and our own optimiser moves the atoms and the cell, with the stress corrected for the finite cutoff."}, "values": {"volume_Å3_per_atom": 16.76, "density_g_per_cm3": 4.15, "formation_energy_eV_per_atom": -0.114, "band_gap_eV": 0.82, "least_direct_gap_eV": 0.85, "magnetic_order": "none"}, "structure": {"cell": {"a": 5.826, "b": 4.88, "c": 7.639, "beta": 112.21}, "sites": [["Cu", "4e", 0.1449, 0.0442, 0.4186], ["P", "4e", 0.2455, 0.7178, 0.7027], ["P", "4e", 0.4069, 0.1152, 0.081]], "relaxed_in": "rVV10", "starting_structure": "a measured one from the Crystallography Open Database", "before_relaxation": {"space_group": "P2_1/c", "cell": {"a": 5.802, "b": 4.807, "c": 7.525, "beta": 112.68}, "sites": [["Cu", "4e", 0.1435, 0.0395, 0.4158], ["P", "4e", 0.2493, 0.7212, 0.6989], ["P", "4e", 0.4066, 0.1147, 0.0805]]}}, "measured": ["Measured at an unlisted temperature: a = 5.802 Å, b = 4.807 Å, c = 7.525 Å and β = 112.68° (Acta Chemica Scandinavica 19, 229, 1965; COD 1541349). The relaxed volume is 3.8% larger. In the measured cell, the relaxed fractional coordinates put every atom within 0.05 Å of its measured place."], "notes_on_the_results": {"notes": ["Relaxed CuP₂: space group P2_1/c, 12 atoms in the primitive cell, 16.76 Å³ per atom, 4.15 g/cm³", "Neighbours: Cu has 4 P at 2.28 to 2.58 Å and 1 Cu at 2.48 Å [CuP₄, with angles of 96 to 120°]. P1 has 2 P at 2.23 and 2.25 Å and 3 Cu (1 at 2.33, 1 at 2.41 and 1 at 2.58 Å). P2 has 3 P (2 at 2.23 and 1 at 2.25 Å) and 1 Cu at 2.28 Å.", "Formation energy: −0.114 eV per atom, from fcc Cu (space group Fm-3m) and black P (space group Cmce; measured enthalpies start from red P or else from white P, which lies higher).", "Magnetism: no moments survive from a start with parallel spins.", "Band gap (rVV10): 0.82 eV, indirect, from a point near k = (0, 0, 0.15) to a point near k = (0.08, 0, 0.19). At their nearest, the two edges' k-points lie 0.10 Å⁻¹ apart. The least direct gap is 0.85 eV, at a point near k = (0.01, 0, 0.19). Here k is in the reciprocal axes of the conventional cell."]}, "run_times": {"this_calculation": ["VASP, rVV10 single point, 2 runs (12 atoms): 31 s (24 k-points, spin-polarised, light settings) and 59 s (96 k-points) on 16 vCPUs.", "The learned potential PET-OMat, finite-difference Hessian to precondition DFT's relaxation (12 atoms): 10 s on 4 vCPUs (AMD EPYC).", "VASP, rVV10 relaxation (12 atoms, 24 k-points, 4 steps): 2.0 min on 16 vCPUs (AMD EPYC).", "VASP, rVV10 single point with band energies (12 atoms, 96 k-points, bands at 269 k-points): 3.6 min on 16 vCPUs (AMD EPYC).", "Together these used 1.9 vCPU-hours."]}}